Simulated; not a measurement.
{"formula": "SrAu4Ga4", "space_group": "P4_2/nmc", "property": "orbital make-up of the electronic states", "method": {"name": "r²SCAN, with Löwdin's projections of the states", "program": "our DFT code", "known_error": "In our tests on 61 crystals, our DFT code and VASP agreed within 0.05 eV on a centre and 1 point on a share nine times in ten, but another choice of orbitals often changes a share by 10 to 60% of itself, and typically moves a centre by 0.1 eV, or by 0.3 for an early metal's d and 0.7 for a metal's p."}, "notes": ["Our DFT code projects the states on free atoms' orbitals, made orthogonal by Löwdin's method, and our own script averages over energy, so counts and shares are approximate.", "A shell's centre is the mean energy of the middle 80% of its filled states, over all its element's atoms, and its marks are the means around their 10% and 90% points. Its count includes its share of the bonds, so a formally empty shell has one too.", "Energies are from the Fermi level, and states are counted down to −12 eV, or −17 for Ga 4s and Ga 4p. A shell may have gaps between its marks, so its centre is a mean and needn't be a level. Weight in a distant band can pull a mark far out, and the centre too.", "Densities of states are of both spins, and are converged to about 5%, except beside narrow peaks and in dips. Those at the Fermi level are averaged over about 0.1 eV, so beside a steep edge they take in its tail.", "The rest of the states lies in shells that aren't named, such as most elements' outer s, or in no orbital, as between the atoms. Most metals' empty p shells aren't projected on, so their neighbours' counts and shares take in part of that weight.", "The empty d shell of Sr is projected on for the shares, and not for the counts.", "The d shell of Sr is wide enough to take in part of the neighbours' states, so its weight at the Fermi level can be too high.", "These states are calculated without spin–orbit coupling, which would split Au 5d."], "structure": {"origin_choice": 2, "cell": {"a": 6.438, "c": 8.779}, "sites": [["Sr", "2a", 0.75, 0.25, 0.75], ["Au", "8g", 0.25, 0.0346, 0.5699], ["Ga", "8g", 0.25, 0.0203, 0.8656]], "relaxed_in": "r²SCAN", "starting_structure": "a calculated one from the Alexandria database"}, "values": {"filled_shells": {"Au 5d": {"electrons_per_atom": 9.6, "centre_eV": -5.18, "lower_mark_eV": -6.5, "upper_mark_eV": -3.8}, "Ga 4s": {"electrons_per_atom": 1.3, "centre_eV": -6.48, "lower_mark_eV": -9.6, "upper_mark_eV": -1.3}, "Ga 4p": {"electrons_per_atom": 2.4, "centre_eV": -3.64, "lower_mark_eV": -7.7, "upper_mark_eV": -0.5}}, "states_at_the_fermi_level_per_eV_per_atom": 0.36, "mean_states_per_eV_per_atom_in_ranges_from_the_fermi_level": {"−1.5 to 0 eV": 0.35, "−0.3 to 0 eV": 0.39, "0 to 0.3 eV": 0.34, "0 to 1.5 eV": 0.29}, "shares_at_the_fermi_level_percent": {"Ga 4p": 52, "Sr 4d": 13, "Au 5d": 11, "Ga 4s": 11, "the rest": 13}, "states_at_the_fermi_level_per_eV_per_atom_of_its_element": {"Sr 4d": 0.43, "Au 5d": 0.09, "Ga 4s": 0.089, "Ga 4p": 0.42}}, "ground_state": {"method": "r²SCAN", "program": "our DFT code", "energy_above_hull_meV_per_atom": 30, "magnetic_order": "none"}, "notes_on_the_results": {"notes": ["Within 1.5 eV of the Fermi level the density of states, per eV and atom and averaged over about 0.1 eV, is highest (0.43) at −0.80 eV. Within 1.5 eV of the Fermi level it is lowest (0.19) at +1.10 eV."]}, "run_times": {"this_property": ["Our DFT code, r²SCAN single point with density of states, 2 runs (18 atoms, 144 k-points, 800-point k-mesh for the density of states): 53 to 74 s each on 16 vCPUs.", "Of these, the runs added for the analysis of the shells (methods run: r²SCAN) used 14 vCPU-minutes.", "Of these, the runs added for the analysis of the Fermi level (methods run: r²SCAN) used 20 vCPU-minutes.", "A calculation may also rest on runs that weren't added for it."]}}